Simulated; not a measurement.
{"formula": "CaPd4InSn2", "space_group": "R-3m", "property": "orbital make-up of the electronic states", "method": {"name": "r²SCAN, with Löwdin's projections of the states", "program": "our DFT code", "known_error": "In our tests on 61 crystals, our DFT code and VASP agreed within 0.05 eV on a centre and 1 point on a share nine times in ten, but another choice of orbitals often changes a share by 10 to 60% of itself, and typically moves a centre by 0.1 eV, or by 0.3 for an early metal's d and 0.7 for a metal's p."}, "notes": ["Our DFT code projects the states on free atoms' orbitals, made orthogonal by Löwdin's method, and our own script averages over energy, so counts and shares are approximate.", "A shell's centre is the mean energy of the middle 80% of its filled states, over all its element's atoms, and its marks are the means around their 10% and 90% points. Its count includes its share of the bonds, so a formally empty shell has one too.", "Energies are from the Fermi level, and states are counted down to −12 eV, or −17 for In 5s, In 5p, Sn 5s and Sn 5p. A shell may have gaps between its marks, so its centre is a mean and needn't be a level. Weight in a distant band can pull a mark far out, and the centre too.", "Densities of states are of both spins, and are converged to about 5%, except beside narrow peaks and in dips. Those at the Fermi level are averaged over about 0.1 eV, so beside a steep edge they take in its tail.", "The rest of the states lies in shells that aren't named, such as most elements' outer s, or in no orbital, as between the atoms. Most metals' empty p shells aren't projected on, so their neighbours' counts and shares take in part of that weight.", "The empty d shell of Ca is projected on for the shares, and not for the counts.", "The d shell of Ca is wide enough to take in part of the neighbours' states, so its weight at the Fermi level can be too high.", "These states are calculated without spin–orbit coupling, which would split In 5p and Sn 5p."], "structure": {"cell": {"a": 4.677, "c": 23.615}, "sites": [["Ca", "3a", 0, 0, 0], ["Pd", "6c", 0, 0, 0.131], ["Pd", "6c", 0, 0, 0.3874], ["In", "3b", 0, 0, 0.5], ["Sn", "6c", 0, 0, 0.2527]], "relaxed_in": "r²SCAN", "starting_structure": "a calculated one from the Alexandria database"}, "values": {"filled_shells": {"Pd 4d": {"electrons_per_atom": 9.4, "centre_eV": -3.27, "lower_mark_eV": -4.6, "upper_mark_eV": -1.9}, "In 5s": {"electrons_per_atom": 1.0, "centre_eV": -6.86, "lower_mark_eV": -9.4, "upper_mark_eV": -2.9}, "In 5p": {"electrons_per_atom": 2.0, "centre_eV": -4.19, "lower_mark_eV": -8.7, "upper_mark_eV": -0.9}, "Sn 5s": {"electrons_per_atom": 1.4, "centre_eV": -7.8, "lower_mark_eV": -9.4, "upper_mark_eV": -1.9}, "Sn 5p": {"electrons_per_atom": 2.9, "centre_eV": -3.34, "lower_mark_eV": -5.9, "upper_mark_eV": -0.6}}, "states_at_the_fermi_level_per_eV_per_atom": 0.33, "mean_states_per_eV_per_atom_in_ranges_from_the_fermi_level": {"−1.5 to 0 eV": 0.47, "−0.3 to 0 eV": 0.35, "0 to 0.3 eV": 0.35, "0 to 1.5 eV": 0.33}, "shares_at_the_fermi_level_percent": {"Sn 5p": 35, "Pd 4d": 29, "Ca 3d": 9, "Sn 5s": 7, "In 5p": 6, "In 5s": 2, "the rest": 12}, "states_at_the_fermi_level_per_eV_per_atom_of_its_element": {"Ca 3d": 0.24, "Pd 4d": 0.19, "In 5s": 0.061, "In 5p": 0.17, "Sn 5s": 0.087, "Sn 5p": 0.46}}, "ground_state": {"method": "r²SCAN", "program": "our DFT code", "energy_above_hull_meV_per_atom": 69, "magnetic_order": "none"}, "notes_on_the_results": {"notes": ["Within 1.5 eV of the Fermi level the density of states, per eV and atom and averaged over about 0.1 eV, is highest (0.70) at −1.25 eV. It stays above half of that from −1.53 to −0.12 eV, which reaches beyond those 1.5 eV. Within 1.5 eV of the Fermi level it is lowest (0.27) at +1.25 eV."]}, "run_times": {"this_property": ["Our DFT code, r²SCAN single point with density of states, 2 runs (8 atoms, 9×9×9 k-mesh, 17×17×17 k-mesh for the density of states): 29 to 34 s each on 16 vCPUs (AMD EPYC).", "Of these, the runs added for the analysis of the shells (methods run: r²SCAN) used 7.7 vCPU-minutes.", "Of these, the runs added for the analysis of the Fermi level (methods run: r²SCAN) used 9.1 vCPU-minutes.", "A calculation may also rest on runs that weren't added for it."]}}